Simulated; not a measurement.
{"formula": "Na3USn2S6", "space_group": "C2/m", "property": "Bader charges", "method": {"name": "r²SCAN, with Bader's analysis of the density", "program": "our DFT code", "known_error": "In our tests on over 100 crystals, our DFT code's and VASP's mean charges of an element differed by 0.01 e in the median, and by about 0.3 e at most, in perchlorates, where our DFT code's match a calculation with all the electrons."}, "notes": ["A Bader charge is not an oxidation state: in a salt it's usually smaller, and in an alloy it also counts how the atoms share the space.", "Our own script averages the atoms' charges, and gives any maximum of the density on a bond between two like atoms of a non-metal or metalloid to those atoms.", "The values leave out spin–orbit coupling.", "The remaining notes are on the crystal's structure and ground state.", "A partly filled 5f shell has several states in r²SCAN, and a calculation can end in one that is up to 0.1 eV per atom above the lowest, with another gap and another ranking of the magnetic orders.", "The ground state's moments on uranium are the spins alone, without the orbital moments that spin–orbit coupling brings. The real moments on uranium, and their order, may be quite different, or they may vanish.", "r²SCAN puts the filled 5f levels of uranium too high and the empty ones too low, so the real gap may be much wider than r²SCAN's.", "With spin–orbit coupling a gap in r²SCAN is usually too narrow, so it needn't be nearer the real one than the gap without.", "r²SCAN can choose the wrong magnetic order, or give one to a crystal that really has none."], "structure": {"cell": {"a": 7.119, "b": 12.343, "c": 6.885, "beta": 110.37}, "sites": [["Na", "2a", 0, 0, 0], ["Na", "4g", 0, 0.3279, 0], ["U", "2d", 0, 0.5, 0.5], ["Sn", "4h", 0, 0.1654, 0.5], ["S", "4i", 0.2672, 0, 0.7255], ["S", "8j", 0.2314, 0.3457, 0.73]], "relaxed_in": "r²SCAN", "starting_structure": "a calculated one from the Alexandria database"}, "values": {"mean_charges_e": {"Na": 0.87, "U": 2.15, "Sn": 1.11, "S": -1.16}, "mean_basin_volumes_Å3": {"Na": 9.7, "U": 18.6, "Sn": 22.1, "S": 31.9}}, "ground_state": {"method": "r²SCAN", "program": "our DFT code", "energy_above_hull_meV_per_atom": 26, "magnetic_order": "antiferromagnetic"}, "run_times": {"this_property": ["Our DFT code, r²SCAN single point with Bader charges (24 atoms, 80 k-points, spin-polarised): 83 s on 16 vCPUs (Intel Xeon)."]}}